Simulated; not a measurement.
{"series": "Hyperfine couplings: oxygen vacancies in amorphous In–Ga–Zn oxide (In:Ga:Zn = 5:1:6)", "what_changes": "the site", "about": "These values are gathered from the members' own records, and the series may have further members that aren't given here. A pair of members is compared in the methods that have both. The methods disagree on it if two put it in opposite orders, each by more than any stated margin, and it's otherwise too close to tell if one is within that margin. Signs are counted likewise. A percentage is null where the mean size is within the margin. Agreement between methods doesn't show that they're right.", "quantities": [{"quantity": "the standard deviation of the whole ESR pattern at charge +1, in mT", "methods_and_checks": ["Plane-wave PAW DFT in VASP 6.6.1, with the potentials In_d, Ga_d_GW, Zn, O and H, at 450 eV, in a periodic amorphous cell of about 72 metal atoms, made self-consistent at the one k-point (¼, ¼, ¼). Each run begins with a rough one in PBEsol, which in a charged cell gives a BRMIX warning, as it starts from neutral atoms. Every run is a single point at a structure that r²SCAN relaxed in our DFT code, in a cell that a learned potential had quenched. A defect's structure is a minimum from a search about one site. It needn't be the lowest there, nor its charge the stable one. The cell has one defect for about 100 O, and a uniform background cancels any charge. Its O are matched to the perfect film's by the least movement, which also names any vacant site, and a distance from the defect is from the nearest of that site and its H. r²SCAN and LAK are meta-GGAs, and HSE06 is a screened hybrid. A hyperfine coupling, as ESR or ENDOR sees it, is between the cell's one unpaired electron and a nucleus, with the atoms at rest, scalar relativity and no spin–orbit coupling. It has an isotropic (Fermi contact) part and a dipolar one, and its principal values include both. The core's polarisation is included for O, and left out for the metals. The nuclear g-factors are 5.586 for ¹H, −0.758 for ¹⁷O, 1.231 for ¹¹⁵In, 1.344 for ⁶⁹Ga and 0.350 for ⁶⁷Zn, from PySCF's table. An atom's spin is that within its own sphere, so the atoms' spins add up to less than one, and H's small sphere holds only about 37% of a neutral H atom's. The spread is the share of the atoms over which the spin lies, by the participation ratio of their spins' sizes. The pattern's standard deviation is that in field of all the ESR lines together, resolved splittings included, from the couplings of all the cell's In, Ga and H, taken as those isotopes, over all directions, at a g of 2 and in a much greater field. It isn't one line's width, and where one nucleus gives most of it, ESR may see separate lines. In, Ga and Zn count as bonded to O within 2.65, 2.35 and 2.5 Å, and to H within 2.45, 2.2 and 2.25, and H to O within 1.3. Such a form is almost never the stable one, and many sites have none. Of about 2,100, 99% lay over the mean of the two neighbouring charges in HSE06, and a neutral H atom by 1.7 to 3.2 eV. In eight small radicals in r²SCAN, each element's largest principal values were on average within 3% of those of PySCF with all electrons. In another, whose spin lies in a p orbital of O, r²SCAN's isotropic part there was 50% too large, and HSE06's 4%. At a Zn with spin in its d shell, the core's term that is left out can exceed the isotropic coupling. In six defects' cells in r²SCAN, four k-points moved the largest isotropic coupling by at most 3%, though in three the gap closed, so a larger cell, which wasn't tried, might not hold the electron so. LAK's and HSE06's values are at r²SCAN's structure, and would differ at their own. No second code has repeated a film. Against the largest principal values at ten nuclei, of interstitial Zn in ZnSe, H in CaF₂, muonium in MgO and the radicals ZnH, GaO and InO, HSE06's median miss was 5%, with eight within 30%, which passes our bars of 15% and three quarters. r²SCAN's was 5%, and LAK's 6%. But the only Ga and In among them, in GaO and InO, were 46 and 68% too small in HSE06, 30 and 44% in r²SCAN, and 10 and 12% in LAK. We found no measured coupling of a vacancy, or in a film."], "members": [{"member": "cell 1, site 137", "note": "Its form is shallow in r²SCAN, and may ionise in a larger cell. Its form is a separate and much higher structure.", "r²SCAN": 273.2, "LAK": 287.4, "HSE06": 301.4}, {"member": "cell 1, site 138", "note": "Its form is shallow in r²SCAN, and may ionise in a larger cell.", "r²SCAN": 92.3, "LAK": 97.3, "HSE06": 97.1}, {"member": "cell 2, site 109", "note": "Its form is shallow in r²SCAN, and may ionise in a larger cell.", "r²SCAN": 139.5, "LAK": 134.2, "HSE06": 155.3}, {"member": "cell 2, site 112", "r²SCAN": 268.7, "LAK": 289.2, "HSE06": 293.3}, {"member": "cell 2, site 133", "note": "Its form is shallow in r²SCAN, and may ionise in a larger cell.", "r²SCAN": 139.2, "LAK": 136.1, "HSE06": 158.8}, {"member": "cell 3, site 73", "note": "Its form is shallow in r²SCAN, and may ionise in a larger cell.", "r²SCAN": 61.2, "LAK": 64.4, "HSE06": 66.3}, {"member": "cell 3, site 79", "note": "Its form is shallow in r²SCAN, and may ionise in a larger cell. Its form relaxes to another structure in HSE06.", "r²SCAN": 249.4, "LAK": 265.9, "HSE06": 288.7}, {"member": "cell 3, site 97", "note": "Its form is shallow in r²SCAN, and may ionise in a larger cell.", "r²SCAN": 236.5, "LAK": 259.2, "HSE06": 269.4}, {"member": "cell 4, site 100", "r²SCAN": 84.7, "LAK": 81.3, "HSE06": 90.5}, {"member": "cell 4, site 115", "note": "Its form is shallow in r²SCAN, and may ionise in a larger cell.", "r²SCAN": 230.8, "LAK": 238.6, "HSE06": 259.6}, {"member": "cell 4, site 151", "r²SCAN": 145.1, "LAK": 149.6, "HSE06": 170.0}, {"member": "cell 5, site 148", "r²SCAN": 406.0, "LAK": 433.5, "HSE06": 428.6}, {"member": "cell 5, site 76", "note": "Its form is shallow in r²SCAN, and may ionise in a larger cell.", "r²SCAN": 21.9, "LAK": 16.1, "HSE06": 18.5}, {"member": "cell 6, site 120", "note": "Its form is shallow in r²SCAN, and may ionise in a larger cell.", "r²SCAN": 304.6, "LAK": 306.5, "HSE06": 345.8}, {"member": "cell 6, site 130", "note": "Its form is shallow in r²SCAN, and may ionise in a larger cell.", "r²SCAN": 30.9, "LAK": 22.4, "HSE06": 29.7}, {"member": "cell 6, site 82", "r²SCAN": 467.3, "LAK": 487.6, "HSE06": 489.1}, {"member": "cell 7, site 100", "note": "Its form is shallow in r²SCAN, and may ionise in a larger cell.", "r²SCAN": 121.7, "LAK": 118.0, "HSE06": 138.5}, {"member": "cell 7, site 101", "note": "Its form is shallow in r²SCAN, and may ionise in a larger cell.", "r²SCAN": 330.0, "LAK": 342.4, "HSE06": 355.1}, {"member": "cell 7, site 139", "note": "Its form lies over another that a wider search found at its site.", "r²SCAN": 24.0, "LAK": 24.3, "HSE06": 24.7}, {"member": "cell 7, site 139, from a later search", "note": "Its form is shallow in r²SCAN, and may ionise in a larger cell.", "r²SCAN": 17.7, "LAK": 13.0, "HSE06": 16.1}], "agreement": {"margin": 1.0, "all methods": {"on_each_member's_sign": {"agree": 20, "disagree": 0}, "on_each_pair's_order": {"agree": 187, "disagree": 2, "too_close_to_tell": 1}}, "LAK against r²SCAN": {"on_each_member's_sign": {"agree": 20, "disagree": 0}, "on_each_pair's_order": {"agree": 187, "disagree": 2, "too_close_to_tell": 1}, "mean_difference": 6.11, "mean_absolute_difference_as_percent_of_the_mean_size": 5.2, "mean_absolute_difference_in_changes_between_members_as_percent_of_their_mean_size": 8.3}, "HSE06 against r²SCAN": {"on_each_member's_sign": {"agree": 20, "disagree": 0}, "on_each_pair's_order": {"agree": 189, "disagree": 0, "too_close_to_tell": 1}, "mean_difference": 17.6, "mean_absolute_difference_as_percent_of_the_mean_size": 10.0, "mean_absolute_difference_in_changes_between_members_as_percent_of_their_mean_size": 10.5}}}, {"quantity": "¹¹⁵In's isotropic coupling at the metal with the most spin at charge +1, in MHz", "methods_and_checks": ["Plane-wave PAW DFT in VASP 6.6.1, with the potentials In_d, Ga_d_GW, Zn, O and H, at 450 eV, in a periodic amorphous cell of about 72 metal atoms, made self-consistent at the one k-point (¼, ¼, ¼). Each run begins with a rough one in PBEsol, which in a charged cell gives a BRMIX warning, as it starts from neutral atoms. Every run is a single point at a structure that r²SCAN relaxed in our DFT code, in a cell that a learned potential had quenched. A defect's structure is a minimum from a search about one site. It needn't be the lowest there, nor its charge the stable one. The cell has one defect for about 100 O, and a uniform background cancels any charge. Its O are matched to the perfect film's by the least movement, which also names any vacant site, and a distance from the defect is from the nearest of that site and its H. r²SCAN and LAK are meta-GGAs, and HSE06 is a screened hybrid. A hyperfine coupling, as ESR or ENDOR sees it, is between the cell's one unpaired electron and a nucleus, with the atoms at rest, scalar relativity and no spin–orbit coupling. It has an isotropic (Fermi contact) part and a dipolar one, and its principal values include both. The core's polarisation is included for O, and left out for the metals. The nuclear g-factors are 5.586 for ¹H, −0.758 for ¹⁷O, 1.231 for ¹¹⁵In, 1.344 for ⁶⁹Ga and 0.350 for ⁶⁷Zn, from PySCF's table. An atom's spin is that within its own sphere, so the atoms' spins add up to less than one, and H's small sphere holds only about 37% of a neutral H atom's. The spread is the share of the atoms over which the spin lies, by the participation ratio of their spins' sizes. The pattern's standard deviation is that in field of all the ESR lines together, resolved splittings included, from the couplings of all the cell's In, Ga and H, taken as those isotopes, over all directions, at a g of 2 and in a much greater field. It isn't one line's width, and where one nucleus gives most of it, ESR may see separate lines. In, Ga and Zn count as bonded to O within 2.65, 2.35 and 2.5 Å, and to H within 2.45, 2.2 and 2.25, and H to O within 1.3. Such a form is almost never the stable one, and many sites have none. Of about 2,100, 99% lay over the mean of the two neighbouring charges in HSE06, and a neutral H atom by 1.7 to 3.2 eV. In eight small radicals in r²SCAN, each element's largest principal values were on average within 3% of those of PySCF with all electrons. In another, whose spin lies in a p orbital of O, r²SCAN's isotropic part there was 50% too large, and HSE06's 4%. At a Zn with spin in its d shell, the core's term that is left out can exceed the isotropic coupling. In six defects' cells in r²SCAN, four k-points moved the largest isotropic coupling by at most 3%, though in three the gap closed, so a larger cell, which wasn't tried, might not hold the electron so. LAK's and HSE06's values are at r²SCAN's structure, and would differ at their own. No second code has repeated a film. Against the largest principal values at ten nuclei, of interstitial Zn in ZnSe, H in CaF₂, muonium in MgO and the radicals ZnH, GaO and InO, HSE06's median miss was 5%, with eight within 30%, which passes our bars of 15% and three quarters. r²SCAN's was 5%, and LAK's 6%. But the only Ga and In among them, in GaO and InO, were 46 and 68% too small in HSE06, 30 and 44% in r²SCAN, and 10 and 12% in LAK. We found no measured coupling of a vacancy, or in a film."], "members": [{"member": "cell 1, site 137, In 18 (4 O)", "note": "Its form is shallow in r²SCAN, and may ionise in a larger cell. Its form is a separate and much higher structure.", "r²SCAN": 2658.0, "LAK": 2798.0, "HSE06": 2934.0}, {"member": "cell 2, site 112, In 22 (3 O)", "r²SCAN": 2615.0, "LAK": 2815.0, "HSE06": 2854.0}, {"member": "cell 2, site 133, In 11 (4 O)", "note": "Its form is shallow in r²SCAN, and may ionise in a larger cell.", "r²SCAN": 1313.0, "LAK": 1300.0, "HSE06": 1511.0}, {"member": "cell 3, site 79, In 8 (4 O)", "note": "Its form is shallow in r²SCAN, and may ionise in a larger cell. Its form relaxes to another structure in HSE06.", "r²SCAN": 2397.0, "LAK": 2572.0, "HSE06": 2787.0}, {"member": "cell 3, site 97, In 15 (4 O)", "note": "Its form is shallow in r²SCAN, and may ionise in a larger cell.", "r²SCAN": 2165.0, "LAK": 2442.0, "HSE06": 2489.0}, {"member": "cell 4, site 115, In 0 (4 O)", "note": "Its form is shallow in r²SCAN, and may ionise in a larger cell.", "r²SCAN": 2236.0, "LAK": 2316.0, "HSE06": 2520.0}, {"member": "cell 4, site 151, In 29 (4 O)", "r²SCAN": 1386.0, "LAK": 1428.0, "HSE06": 1630.0}, {"member": "cell 5, site 148, In 19 (3 O)", "r²SCAN": 3944.0, "LAK": 4217.0, "HSE06": 4165.0}, {"member": "cell 6, site 120, In 4 (5 O)", "note": "Its form is shallow in r²SCAN, and may ionise in a larger cell.", "r²SCAN": 2900.0, "LAK": 2935.0, "HSE06": 3305.0}, {"member": "cell 6, site 82, In 26 (3 O)", "r²SCAN": 4551.0, "LAK": 4748.0, "HSE06": 4762.0}, {"member": "cell 7, site 101, In 27 (4 O)", "note": "Its form is shallow in r²SCAN, and may ionise in a larger cell.", "r²SCAN": 3127.0, "LAK": 3270.0, "HSE06": 3368.0}], "agreement": {"margin": 10.0, "all methods": {"on_each_member's_sign": {"agree": 11, "disagree": 0}, "on_each_pair's_order": {"agree": 53, "disagree": 2}}, "LAK against r²SCAN": {"on_each_member's_sign": {"agree": 11, "disagree": 0}, "on_each_pair's_order": {"agree": 53, "disagree": 2}, "mean_difference": 141.0, "mean_absolute_difference_as_percent_of_the_mean_size": 5.4, "mean_absolute_difference_in_changes_between_members_as_percent_of_their_mean_size": 10.2}, "HSE06 against r²SCAN": {"on_each_member's_sign": {"agree": 11, "disagree": 0}, "on_each_pair's_order": {"agree": 55, "disagree": 0}, "mean_difference": 276.0, "mean_absolute_difference_as_percent_of_the_mean_size": 10.4, "mean_absolute_difference_in_changes_between_members_as_percent_of_their_mean_size": 7.1}}}, {"quantity": "⁶⁹Ga's isotropic coupling at the metal with the most spin at charge +1, in MHz", "methods_and_checks": ["Plane-wave PAW DFT in VASP 6.6.1, with the potentials In_d, Ga_d_GW, Zn, O and H, at 450 eV, in a periodic amorphous cell of about 72 metal atoms, made self-consistent at the one k-point (¼, ¼, ¼). Each run begins with a rough one in PBEsol, which in a charged cell gives a BRMIX warning, as it starts from neutral atoms. Every run is a single point at a structure that r²SCAN relaxed in our DFT code, in a cell that a learned potential had quenched. A defect's structure is a minimum from a search about one site. It needn't be the lowest there, nor its charge the stable one. The cell has one defect for about 100 O, and a uniform background cancels any charge. Its O are matched to the perfect film's by the least movement, which also names any vacant site, and a distance from the defect is from the nearest of that site and its H. r²SCAN and LAK are meta-GGAs, and HSE06 is a screened hybrid. A hyperfine coupling, as ESR or ENDOR sees it, is between the cell's one unpaired electron and a nucleus, with the atoms at rest, scalar relativity and no spin–orbit coupling. It has an isotropic (Fermi contact) part and a dipolar one, and its principal values include both. The core's polarisation is included for O, and left out for the metals. The nuclear g-factors are 5.586 for ¹H, −0.758 for ¹⁷O, 1.231 for ¹¹⁵In, 1.344 for ⁶⁹Ga and 0.350 for ⁶⁷Zn, from PySCF's table. An atom's spin is that within its own sphere, so the atoms' spins add up to less than one, and H's small sphere holds only about 37% of a neutral H atom's. The spread is the share of the atoms over which the spin lies, by the participation ratio of their spins' sizes. The pattern's standard deviation is that in field of all the ESR lines together, resolved splittings included, from the couplings of all the cell's In, Ga and H, taken as those isotopes, over all directions, at a g of 2 and in a much greater field. It isn't one line's width, and where one nucleus gives most of it, ESR may see separate lines. In, Ga and Zn count as bonded to O within 2.65, 2.35 and 2.5 Å, and to H within 2.45, 2.2 and 2.25, and H to O within 1.3. Such a form is almost never the stable one, and many sites have none. Of about 2,100, 99% lay over the mean of the two neighbouring charges in HSE06, and a neutral H atom by 1.7 to 3.2 eV. In eight small radicals in r²SCAN, each element's largest principal values were on average within 3% of those of PySCF with all electrons. In another, whose spin lies in a p orbital of O, r²SCAN's isotropic part there was 50% too large, and HSE06's 4%. At a Zn with spin in its d shell, the core's term that is left out can exceed the isotropic coupling. In six defects' cells in r²SCAN, four k-points moved the largest isotropic coupling by at most 3%, though in three the gap closed, so a larger cell, which wasn't tried, might not hold the electron so. LAK's and HSE06's values are at r²SCAN's structure, and would differ at their own. No second code has repeated a film. Against the largest principal values at ten nuclei, of interstitial Zn in ZnSe, H in CaF₂, muonium in MgO and the radicals ZnH, GaO and InO, HSE06's median miss was 5%, with eight within 30%, which passes our bars of 15% and three quarters. r²SCAN's was 5%, and LAK's 6%. But the only Ga and In among them, in GaO and InO, were 46 and 68% too small in HSE06, 30 and 44% in r²SCAN, and 10 and 12% in LAK. We found no measured coupling of a vacancy, or in a film."], "members": [{"member": "cell 1, site 138, Ga 30 (3 O)", "note": "Its form is shallow in r²SCAN, and may ionise in a larger cell.", "r²SCAN": 2294.0, "LAK": 2428.0, "HSE06": 2420.0}, {"member": "cell 2, site 109, Ga 31 (3 O)", "note": "Its form is shallow in r²SCAN, and may ionise in a larger cell.", "r²SCAN": 731.0, "LAK": 767.0, "HSE06": 751.0}, {"member": "cell 3, site 73, Ga 33 (3 O)", "note": "Its form is shallow in r²SCAN, and may ionise in a larger cell.", "r²SCAN": 1457.0, "LAK": 1567.0, "HSE06": 1612.0}, {"member": "cell 4, site 100, Ga 33 (3 O)", "r²SCAN": 1131.0, "LAK": 1194.0, "HSE06": 1148.0}, {"member": "cell 7, site 139, Ga 30 (3 O)", "note": "Its form lies over another that a wider search found at its site.", "r²SCAN": 574.0, "LAK": 578.0, "HSE06": 599.0}], "agreement": {"margin": 10.0, "all methods": {"on_each_member's_sign": {"agree": 5, "disagree": 0}, "on_each_pair's_order": {"agree": 10, "disagree": 0}}, "LAK against r²SCAN": {"on_each_member's_sign": {"agree": 5, "disagree": 0}, "on_each_pair's_order": {"agree": 10, "disagree": 0}, "mean_difference": 69.4, "mean_absolute_difference_as_percent_of_the_mean_size": 5.6, "mean_absolute_difference_in_changes_between_members_as_percent_of_their_mean_size": 8.0}, "HSE06 against r²SCAN": {"on_each_member's_sign": {"agree": 5, "disagree": 0}, "on_each_pair's_order": {"agree": 10, "disagree": 0}, "mean_difference": 68.6, "mean_absolute_difference_as_percent_of_the_mean_size": 5.5, "mean_absolute_difference_in_changes_between_members_as_percent_of_their_mean_size": 9.2}}}, {"quantity": "⁶⁷Zn's isotropic coupling at the metal with the most spin at charge +1, in MHz", "methods_and_checks": ["Plane-wave PAW DFT in VASP 6.6.1, with the potentials In_d, Ga_d_GW, Zn, O and H, at 450 eV, in a periodic amorphous cell of about 72 metal atoms, made self-consistent at the one k-point (¼, ¼, ¼). Each run begins with a rough one in PBEsol, which in a charged cell gives a BRMIX warning, as it starts from neutral atoms. Every run is a single point at a structure that r²SCAN relaxed in our DFT code, in a cell that a learned potential had quenched. A defect's structure is a minimum from a search about one site. It needn't be the lowest there, nor its charge the stable one. The cell has one defect for about 100 O, and a uniform background cancels any charge. Its O are matched to the perfect film's by the least movement, which also names any vacant site, and a distance from the defect is from the nearest of that site and its H. r²SCAN and LAK are meta-GGAs, and HSE06 is a screened hybrid. A hyperfine coupling, as ESR or ENDOR sees it, is between the cell's one unpaired electron and a nucleus, with the atoms at rest, scalar relativity and no spin–orbit coupling. It has an isotropic (Fermi contact) part and a dipolar one, and its principal values include both. The core's polarisation is included for O, and left out for the metals. The nuclear g-factors are 5.586 for ¹H, −0.758 for ¹⁷O, 1.231 for ¹¹⁵In, 1.344 for ⁶⁹Ga and 0.350 for ⁶⁷Zn, from PySCF's table. An atom's spin is that within its own sphere, so the atoms' spins add up to less than one, and H's small sphere holds only about 37% of a neutral H atom's. The spread is the share of the atoms over which the spin lies, by the participation ratio of their spins' sizes. The pattern's standard deviation is that in field of all the ESR lines together, resolved splittings included, from the couplings of all the cell's In, Ga and H, taken as those isotopes, over all directions, at a g of 2 and in a much greater field. It isn't one line's width, and where one nucleus gives most of it, ESR may see separate lines. In, Ga and Zn count as bonded to O within 2.65, 2.35 and 2.5 Å, and to H within 2.45, 2.2 and 2.25, and H to O within 1.3. Such a form is almost never the stable one, and many sites have none. Of about 2,100, 99% lay over the mean of the two neighbouring charges in HSE06, and a neutral H atom by 1.7 to 3.2 eV. In eight small radicals in r²SCAN, each element's largest principal values were on average within 3% of those of PySCF with all electrons. In another, whose spin lies in a p orbital of O, r²SCAN's isotropic part there was 50% too large, and HSE06's 4%. At a Zn with spin in its d shell, the core's term that is left out can exceed the isotropic coupling. In six defects' cells in r²SCAN, four k-points moved the largest isotropic coupling by at most 3%, though in three the gap closed, so a larger cell, which wasn't tried, might not hold the electron so. LAK's and HSE06's values are at r²SCAN's structure, and would differ at their own. No second code has repeated a film. Against the largest principal values at ten nuclei, of interstitial Zn in ZnSe, H in CaF₂, muonium in MgO and the radicals ZnH, GaO and InO, HSE06's median miss was 5%, with eight within 30%, which passes our bars of 15% and three quarters. r²SCAN's was 5%, and LAK's 6%. But the only Ga and In among them, in GaO and InO, were 46 and 68% too small in HSE06, 30 and 44% in r²SCAN, and 10 and 12% in LAK. We found no measured coupling of a vacancy, or in a film."], "members": [{"member": "cell 5, site 76, Zn 54 (3 O)", "note": "Its form is shallow in r²SCAN, and may ionise in a larger cell.", "r²SCAN": 145.0, "LAK": 140.0, "HSE06": 154.0}, {"member": "cell 6, site 130, Zn 56 (3 O)", "note": "Its form is shallow in r²SCAN, and may ionise in a larger cell.", "r²SCAN": 156.0, "LAK": 153.0, "HSE06": 165.0}, {"member": "cell 7, site 100, Zn 48 (3 O)", "note": "Its form is shallow in r²SCAN, and may ionise in a larger cell.", "r²SCAN": 211.0, "LAK": 218.0, "HSE06": 215.0}, {"member": "cell 7, site 139, from a later search, Zn 54 (3 O)", "note": "Its form is shallow in r²SCAN, and may ionise in a larger cell.", "r²SCAN": 257.0, "LAK": 259.0, "HSE06": 268.0}], "agreement": {"margin": 10.0, "all methods": {"on_each_member's_sign": {"agree": 4, "disagree": 0}, "on_each_pair's_order": {"agree": 6, "disagree": 0}}, "LAK against r²SCAN": {"on_each_member's_sign": {"agree": 4, "disagree": 0}, "on_each_pair's_order": {"agree": 6, "disagree": 0}, "mean_difference": 0.25, "mean_absolute_difference_as_percent_of_the_mean_size": 2.2, "mean_absolute_difference_in_changes_between_members_as_percent_of_their_mean_size": 10.5}, "HSE06 against r²SCAN": {"on_each_member's_sign": {"agree": 4, "disagree": 0}, "on_each_pair's_order": {"agree": 6, "disagree": 0}, "mean_difference": 8.25, "mean_absolute_difference_as_percent_of_the_mean_size": 4.3, "mean_absolute_difference_in_changes_between_members_as_percent_of_their_mean_size": 5.4}}}]}